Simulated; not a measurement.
{"formula": "Sr2Sn", "space_group": "Pnma", "property": "point defect", "of": {"defect": "Na on Sr's site", "site": ["Sr", "4c", 0.1544, 0.25, 0.5745]}, "method": {"name": "r²SCAN supercell at one k-point, searched from several starting structures in PBEsol, corrected for its size, and set against HSE06's band edges", "program": "VASP 6.6.1, with our DFT code for the band edges and the permittivity, and pydefect 0.10.1 for the correction", "known_error": "Twenty-four acceptors' levels were 0.26 eV from measured ones on average, and mostly too deep; formation energies were 0.5 eV off for Schottky and Frenkel pairs, nearly all in halides, and a like calculation of neutral oxygen vacancies was 0.8 eV off."}, "notes": ["Only the nearest neighbours are listed, so longer bonds may be left out."], "caution": "Some of these results are doubtful; see the notes after them.", "values": {"host_band_gap_eV": 0.59, "stable_charges": [0, -1], "transition_levels": [{"charges": "0/-1", "above_valence_band_eV": 0.01, "below_conduction_band_eV": 0.58, "kind": "shallow acceptor"}], "formation_energy_with_fermi_level_at_valence_band_top_eV": {"0": 0.42, "-1": 0.44}, "formation_energy_with_fermi_level_in_mid_gap_eV": 0.14, "growth_for_these_energies": {"favours_the_defect": "most", "chemical_potentials_from_elements_at_0_K_eV": {"Na": -0.06, "Sr": -0.67}, "in_equilibrium_with": ["solid SrSn from the Materials Project", "solid Na₂SrSn from Alexandria"]}}, "structure": {"cell": {"a": 8.462, "b": 5.377, "c": 10.102}, "sites": [["Sr", "4c", 0.0205, 0.25, 0.1793], ["Sr", "4c", 0.1544, 0.25, 0.5745], ["Sn", "4c", 0.2518, 0.25, 0.8941]], "relaxed_in": "r²SCAN", "starting_structure": "a measured one from the Crystallography Open Database"}, "ground_state": {"method": "r²SCAN", "program": "our DFT code", "energy_above_hull_meV_per_atom": 0, "magnetic_order": "none"}, "notes_on_the_results": {"notes": ["Charges from +1 to −1 were calculated, in a supercell of 48 atoms whose images lie 13.2 Å apart. There, at one mean-value k-point, away from Γ, VASP relaxed nine defect structures with PBEsol, and then, with r²SCAN, the best at each charge that the defect held. A relaxation stops, often at its first step in the second functional, once it is predicted to gain under 4 meV more in the first or 8 meV in the second, and that gain is counted. One that runs out of steps may have up to 50 meV left. The size correction (after Kumagai and Oba) uses a static permittivity of 21 to 25 by axis, from our DFT code's perturbation theory with r²SCAN. That functional gives this crystal a direct gap of only 0.52 eV, so the permittivity is a rough one, from a coarse k-mesh that avoids the points of high symmetry. Of two sites it is on the one that is lowest at a charge of −1, by 0.14 eV in PBEsol. Its other charges were started only there, and on another site its levels may differ.", "Aligned by the mean electrostatic potential, HSE06's valence-band top lies 0.10 eV below r²SCAN's, and its conduction-band bottom 0.03 eV below r²SCAN's, whose gap is 0.52 eV with the supercell's settings. These values leave out spin–orbit coupling, which narrows the ground state's gap by 0.02 eV. Unless it is said below, a deep level stays put while those edges move, so its depth changes by that edge's shift.", "The level (0/−1) is shallow: no deeper state of its hole was found by a search that began in PBEsol, and a hydrogen-like model with a calculated band mass of 0.4 free-electron masses binds it by roughly 0.011 eV.", "At a charge of −1, it has 4 Sn at 3.34 to 3.39 Å and 8 Sr at 3.82 to 4.00 Å, where Sr had 4 Sn at 3.33 to 3.42 Å and 8 Sr at 3.95 to 4.15 Å.", "With the Fermi level less than 0.16 eV below the conduction-band bottom its energy is below zero, so it would form until it had pushed the Fermi level back.", "The remaining notes are on the crystal's structure and ground state.", "Learned potentials relaxed some other structures of this formula and put them higher, and DFT didn't calculate them, so one may still be lower.", "At its size, the gap in r²SCAN is typically 20 to 40% too narrow, by our tests, and can be under half the real one."]}, "run_times": {"this_property": ["Our DFT code, r²SCAN single point, 2 runs (12 atoms): 14 s (24 k-points) and 25 s (90 k-points) on 4 vCPUs (Intel Xeon).", "Our DFT code, HSE06 single point with band energies (12 atoms, 32 k-points, bands at 2 k-points): 91 s on 32 vCPUs (AMD EPYC).", "Our DFT code, r²SCAN single point with band energies (12 atoms, 54 k-points, bands at 4 k-points): 20 s on 4 vCPUs (Intel Xeon).", "Our DFT code, r²SCAN DFPT permittivity and Born charges with their ground state (12 atoms, 24 k-points): 2.7 min on 16 vCPUs (AMD EPYC).", "Our DFT code, r²SCAN DFPT Γ-point phonons with their ground state (12 atoms, 24 k-points): 6.1 min on 16 vCPUs (AMD EPYC).", "pydefect, finite-size charge corrections, 8 runs: 2 to 3 s each on 4 vCPUs (AMD EPYC), summing to 21 s.", "Its runs, timed or not, include those on the perfect crystal, and any on an element, but not those behind its hull of competing phases."]}}